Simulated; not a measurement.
{"formula": "EuNi5As3", "space_group": "Cmcm", "property": "magnetic moments under pressure", "method": {"name": "r²SCAN, from cells of slightly less and more volume with the shape and atoms relaxed, at 0 K", "program": "dft", "known_error": "In our tests of r²SCAN on three strongly magnetic metals, the net moment's fall with pressure was within 12% of the measured one in two of them, but three times too small in YFe₂, and in 29 crystals whose d ln m/d ln V was 1 or more, another meta-GGA found no magnetic order in half, and typically differed by a factor of two in the rest."}, "notes": ["The remaining notes are on the crystal's structure and ground state.", "r²SCAN puts Eu's filled 4f levels too high, which narrows the gap of a compound of divalent Eu or closes it, and its volume can be 5% too small.", "r²SCAN can choose the wrong magnetic order in a metal."], "caution": "The crystal's structure or ground state is in some doubt; see the notes after the results.", "structure": {"cell": {"a": 3.712, "b": 12.093, "c": 11.755}, "sites": [["Eu", "4c", 0, 0.1638, 0.25], ["Ni", "4a", 0, 0, 0], ["Ni", "8f", 0, 0.1933, 0.5668], ["Ni", "8f", 0, 0.4513, 0.1444], ["As", "4c", 0, 0.8853, 0.25], ["As", "8f", 0, 0.3789, 0.543]], "relaxed_in": "r²SCAN", "starting_structure": "a calculated one from the Materials Project"}, "values": {"log_moment_slope_with_log_volume": 0.0, "hydrostatic_bulk_modulus_GPa": 137}, "ground_state": {"method": "r²SCAN", "program": "dft", "energy_above_hull_meV_per_atom": 0, "magnetic_order": "antiferromagnetic", "kind_of_order_is_decided_in_this_method": false}, "notes_on_the_results": {"notes": ["With 2% less and more volume (steps of 0.02 in ln V), and the shape and atoms relaxed, in the same magnetic order, the pressure changes by +2.88 and −2.61 GPa, which is a bulk modulus of 137 GPa. Each 1% of volume changes a by 0.37%, b by 0.30% and c by 0.33%.", "The integral of the spin density's size, which is 0.79 μB per atom, changes by 0.00% when squeezed and by +0.01% when stretched, so d ln m/d ln V is 0.00.", "The remaining notes are on the crystal's structure and ground state.", "The magnetic order is undecided, since the lowest states are too close to rank with confidence."]}, "run_times": {"this_property": ["r²SCAN relaxation in a fixed cell, 6 runs (36 atoms, 162 k-points, spin-polarised): from 86 s (2 steps) to 5.5 min (3 steps) on 16 vCPUs, summing to 20 min."]}}